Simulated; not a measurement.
{"formula": "Y3InN2", "space_group": "P6_3/mmc", "property": "Bader charges", "method": {"name": "r²SCAN, with Bader's analysis of the density", "program": "our DFT code", "known_error": "In our tests on over 100 crystals, our DFT code's and VASP's mean charges of an element differed by 0.01 e in the median, and by about 0.3 e at most, in perchlorates, where our DFT code's match a calculation with all the electrons."}, "notes": ["Sites are numbered by element in the order of the structure's list, and are given only where an element's atoms differ by 0.05 e or more.", "A Bader charge is not an oxidation state: in a salt it's usually smaller, and in an alloy it also counts how the atoms share the space.", "Our own script averages the atoms' charges, and gives any maximum of the density on a bond between two like atoms of a non-metal or metalloid to those atoms.", "Electrons between the atoms, as in an electride, count as an atom's unless the density has a maximum there."], "structure": {"cell": {"a": 3.504, "c": 21.395}, "sites": [["Y", "2a", 0, 0, 0], ["Y", "4f", "1/3", "2/3", 0.1271], ["In", "2b", 0, 0, 0.25], ["N", "4f", "1/3", "2/3", 0.568]], "relaxed_in": "r²SCAN", "starting_structure": "a calculated one from the Open Quantum Materials Database"}, "values": {"mean_charges_e": {"Y": 1.75, "In": -1.23, "N": -2.02}, "charges_of_unlike_sites_e": {"Y1": 1.85, "Y2": 1.71}, "mean_basin_volumes_Å3": {"Y": 15.0, "In": 35.8, "N": 16.5}}, "ground_state": {"method": "r²SCAN", "program": "our DFT code", "energy_above_hull_meV_per_atom": 49, "magnetic_order": "none"}, "run_times": {"this_property": ["Our DFT code, r²SCAN single point with Bader charges (12 atoms, 588 k-points): 15 s on 4 vCPUs (AMD EPYC)."]}}